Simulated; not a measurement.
{"formula": "C12H13Br2OP", "space_group": "Cc", "property": "refractive index and optical absorption", "method": {"name": "r²SCAN+rVV10 by independent particles, moved to HSE06's gap, without excitons, local fields, phonons or spin–orbit coupling", "program": "dft", "known_error": "In our tests on three crystals of molecules or rare-gas atoms the refractive index was 6 to 9% too high, partly because their relaxed cells are denser than the measured ones."}, "notes": ["Local fields, which are strong in a molecule or a molecular ion, would lower the index most along its bonds, and can halve the birefringence, though they hardly changed a carbonate's.", "The onsets rest on HSE06's gap, which is too narrow in such crystals, and leave out excitons, which lower a real edge and so take back much of that error, or reverse it. In our two tests, that gap lay 0.3 and 0.4 eV above the measured edge of absorption.", "Coordinates of k are in the reciprocal axes of the conventional cell.", "The remaining notes are on the crystal's structure and ground state.", "In a crystal of molecules, the gap in r²SCAN+rVV10 was typically 35 to 45% narrower than by G₀W₀ in our tests."], "structure": {"cell": {"a": 13.639, "b": 9.799, "c": 10.915, "beta": 119.9}, "sites": [["C", "4a", 0, 0.0353, 0], ["C", "4a", 0.0145, 0.1751, 0.9939], ["C", "4a", 0.1457, 0.3828, 0.6961], ["C", "4a", 0.1732, 0.1604, 0.8299], ["C", "4a", 0.1926, 0.2419, 0.7291], ["C", "4a", 0.2513, 0.2013, 0.6653], ["C", "4a", 0.2601, 0.3035, 0.5707], ["C", "4a", 0.3062, 0.0664, 0.6806], ["C", "4a", 0.3415, 0.4592, 0.2624], ["C", "4a", 0.3569, 0.3187, 0.2567], ["C", "4a", 0.4138, 0.4677, 0.8847], ["C", "4a", 0.4433, 0.2519, 0.3722], ["H", "4a", 0.0561, 0.0221, 0.594], ["H", "4a", 0.0832, 0.2283, 0.0819], ["H", "4a", 0.2023, 0.2178, 0.9279], ["H", "4a", 0.0825, 0.145, 0.7879], ["H", "4a", 0.1523, 0.4365, 0.7875], ["H", "4a", 0.214, 0.0609, 0.8526], ["H", "4a", 0.2905, -0.0045, 0.7457], ["H", "4a", 0.3004, 0.2629, 0.1615], ["H", "4a", 0.3412, 0.3051, 0.5739], ["H", "4a", 0.2747, 0.0206, 0.5762], ["H", "4a", 0.3977, 0.078, 0.7269], ["H", "4a", 0.4039, 0.3587, 0.891], ["H", "4a", 0.4581, 0.1439, 0.3681], ["P", "4a", 0.219, 0.4667, 0.6143], ["O", "4a", 0.1571, 0.4348, -0.0026], ["Br", "4a", 0.1503, 0.2573, 0.368], ["Br", "4a", 0.4792, 0.1191, 0.062]], "relaxed_in": "r²SCAN+rVV10", "starting_structure": "a measured one from the Crystallography Open Database"}, "values": {"refractive_index_at_long_wavelengths": 1.79, "electronic_permittivity": 3.22, "refractive_index_at_589_nm": 1.84, "refractive_index_at_589_nm_by_polarisation": {"at 18° from a": 1.78, "along b": 1.82, "at 48° from c": 1.92}, "birefringence_at_long_wavelengths": 0.133, "birefringence_at_589_nm": 0.136, "abbe_number": 24, "onset_of_direct_absorption_at_1_per_μm_eV": 4.53, "onset_above_band_gap_eV": 0.0, "onset_of_direct_absorption_at_10_per_μm_eV": 4.58, "direct_absorption_at_589_nm_per_μm": 0, "efficiency_of_an_ideal_solar_cell_0.5_μm_thick_by_direct_absorption_percent": 0.0}, "ground_state": {"method": "r²SCAN+rVV10", "program": "dft", "energy_above_hull_meV_per_atom": 165, "magnetic_order": "none"}, "notes_on_the_results": {"notes": ["Every transition is moved up by 0.86 eV, which makes the least direct gap 4.53 eV, as in HSE06. That is also its band gap.", "The transition across r²SCAN+rVV10's least direct gap, at a point near k = (0, 0.13, 0), is weak: its Kane energy 2|p|²/m is 0.81 eV, as a mean over polarisations. The first transition at that point whose mean Kane energy is 1 eV or more lies 0.12 eV higher. But absorption is strong just above that gap, so the transition across the least direct gap doesn't describe the edge.", "Some polarisation reaches 1 per μm at 4.53 eV, and at 4.63 eV all of them do, a spread of 0.09 eV. The first polarisation lies at 16° from c and the last at 50° from a, 86° apart.", "Up to 12 eV, the mean ε₂, smoothed by 0.1 eV, has 5 peaks, of which the lowest in energy and the most prominent are 3.2 at 4.7 eV, 3.6 at 5.6 eV, 2.5 at 9.0 eV and 3.0 at 10.8 eV."]}, "run_times": {"this_property": ["HSE06 single point with band energies (58 atoms, 12 k-points, bands at 5 k-points): 35 s on 16 vCPUs (AMD EPYC).", "r²SCAN+rVV10 single point with independent-particle optics (58 atoms, 36 k-points, 234 bands, k·p interpolation between the k-points): 35 s on 16 vCPUs (AMD EPYC).", "r²SCAN+rVV10 single point with independent-particle optics (58 atoms, 36 k-points, 1 k-point for the optics, 91 empty bands): 1.9 min on 16 vCPUs (Intel Xeon).", "Together these used 49 vCPU-minutes."]}}